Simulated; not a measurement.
{"formula": "Tl3AsSe3", "space_group": "R3m", "property": "the elastic constants, and the bulk, shear and Young's moduli", "method": {"name": "small strains, starting from the crystal as relaxed in r²SCAN", "program": "our DFT code", "run_in": "r²SCAN", "as_run": ["Our DFT code strained the relaxed crystal, in r²SCAN."], "in_general": "The cell is strained slightly along each independent direction, its atoms are relaxed, and the elastic constants are read from the stresses, in the ground state's own method and magnetic order. The moduli are Hill's means for a dense polycrystal at 0 K. They say how a perfect crystal gives at first, and nothing of when it yields or breaks. Our DFT code, VASP or ABINIT gives the forces and stresses, and our own scripts fit the constants to them. Outside our DFT code they also relax the atoms, and they correct VASP's stress for its cutoff."}, "notes": ["Our DFT code strained the relaxed crystal, in r²SCAN."], "values": {"bulk_modulus_in_GPa": 18, "shear_modulus_in_GPa": 5, "Young's_modulus_in_GPa": 14}, "structure": {"cell": {"a": 10.074, "c": 7.203}, "sites": [["Tl", "9b", 0.1315, 0.8685, 0], ["As", "3a", 0, 0, 0.5842], ["Se", "9b", 0.1241, 0.8759, 0.44]], "relaxed_in": "r²SCAN", "starting_structure": "a calculated one from the Materials Project"}, "notes_on_the_results": {"notes": ["Elastic constants in GPa (atoms relaxed under strains of about 1%, x along a and y in the plane of a and b): C₁₁ = 24.6, C₁₂ = 14.6, C₁₃ = 15.7, C₃₃ = 25.6, C₄₄ = 6.1, C₁₄ = 1.1.", "A polycrystal, by Hill's mean: bulk modulus 18.5 GPa, shear modulus 5.2 GPa, Young's modulus 14.4 GPa, Poisson's ratio 0.37."]}, "run_times": {"this_calculation": ["Our DFT code, r²SCAN relaxation in a fixed cell for the elastic constants, 4 runs (7 atoms, 100 k-points): from 20 s (6 steps) to 32 s (7 steps) on 16 vCPUs (AMD EPYC), summing to 99 s.", "Our DFT code, r²SCAN relaxation in a fixed cell for the elastic constants (7 atoms, 100 k-points, 1 step): 14 s on 4 vCPUs (Intel Xeon).", "Together these used 27 vCPU-minutes."]}}